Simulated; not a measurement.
{"formula": "Hf2V3W", "space_group": "R-3m", "property": "plasma frequency and Fermi velocity", "method": {"name": "r²SCAN", "program": "The DFT code and BoltzTraP2 26.3.1", "known_error": "In our tests on 28 metals, its plasma frequencies missed the measured ones by 13% in the median and were mostly too high, most of all in the magnets Fe and FeSn, at 1.7 and 2.6 times the measured."}, "notes": ["BoltzTraP2 interpolated the bands from 4069 irreducible k-points. The sums over the Fermi surface are at 300 K, without spin–orbit coupling. The plasma frequency is Drude's, unscreened. All electrons are taken to have one mean free path λ, which isn't calculated. Correlations that make electrons heavier are left out.", "These are the figures of the magnetic order that is given, and can change much with that order."], "caution": "The crystal's structure or ground state is in some doubt; see the notes after the results.", "structure": {"cell": {"a": 5.285, "c": 12.413}, "sites": [["Hf", "6c", 0, 0, 0.3744], ["V", "9d", 0.5, 0, 0.5], ["W", "3a", 0, 0, 0]], "relaxed_in": "r²SCAN", "starting_structure": "a calculated one from the Alexandria database"}, "values": {"plasma_frequency_eV": 3.5, "rms_fermi_velocity_1e5_m_per_s": 2.31, "resistivity_times_mean_free_path_1e-16_ohm_m2": 9.84, "lowest_plasma_frequency_eV": 3.39, "highest_plasma_frequency_eV": 3.72, "resistivity_times_mean_free_path_along_best_axis_1e-16_ohm_m2": 8.41, "resistivity_times_mean_free_path_along_worst_axis_1e-16_ohm_m2": 10.8, "spin_polarisation_of_current_percent": 6}, "ground_state": {"method": "r²SCAN", "program": "dft", "energy_above_hull_meV_per_atom": 14, "magnetic_order": "ferrimagnetic", "kind_of_order_is_decided_in_this_method": false}, "notes_on_the_results": {"notes": ["The plasma frequency is 3.39 eV in the ab plane and 3.72 along c, with a root mean square of 3.50.", "The resistivity times λ is 10.8 × 10⁻¹⁶ Ω m² in the ab plane and 8.41 along c, with a harmonic mean of 9.84.", "The mean plasma frequency is 2.55 eV for the majority spin and 2.40 eV for the minority spin, which add in squares. In these sums the two spins have 0.71 and 0.77 states per eV and atom, with root-mean-square velocities of 2.43 and 2.19 × 10⁵ m/s. With one relaxation time, the current's spin polarisation is 6%, in favour of the majority spin.", "The remaining notes are on the crystal's structure and ground state.", "The magnetic order is undecided, since the lowest states are too close to rank with confidence. DFT often gives a metal weak moments that the real one lacks, so this one's may not be real."]}, "run_times": {"this_property": ["r²SCAN single point with band energies, 11 runs (6 atoms, 1,024 k-points, spin-polarised): from 29 s (bands at 205 k-points) to 48 s (bands at 729 k-points) on 16 vCPUs (AMD EPYC), summing to 7.2 min.", "BoltzTraP2, band interpolation and Boltzmann transport, 3 runs (6 atoms, 14 bands): from 6 s (205 irreducible k-points) to 11 s (1,459 irreducible k-points) on 4 vCPUs (AMD EPYC), summing to 24 s.", "BoltzTraP2, band interpolation and Boltzmann transport (6 atoms, 14 bands, 4,069 irreducible k-points): 41 s on 32 vCPUs (AMD EPYC).", "Together these used 2.3 vCPU-hours."]}}